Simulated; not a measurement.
{"formula": "PbLa2S4", "space_group": "I-42d", "property": "Bader charges", "method": {"name": "r²SCAN, with Bader's analysis of the density", "program": "our DFT code", "known_error": "In our tests on over 100 crystals, our DFT code's and VASP's mean charges of an element differed by 0.01 e in the median, and by about 0.3 e at most, in perchlorates, where our DFT code's match a calculation with all the electrons."}, "notes": ["A Bader charge is not an oxidation state: in a salt it's usually smaller, and in an alloy it also counts how the atoms share the space.", "Our own script averages the atoms' charges, and gives any maximum of the density on a bond between two like atoms of a non-metal or metalloid to those atoms.", "The values leave out spin–orbit coupling.", "The remaining notes are on the crystal's structure and ground state.", "The gap in r²SCAN is typically 20 to 30% too narrow, by our tests.", "With spin–orbit coupling a gap in r²SCAN is usually too narrow, so it needn't be nearer the real one than the gap without."], "caution": "The crystal's structure or ground state is in some doubt; see the notes after the results.", "structure": {"cell": {"a": 8.831, "c": 8.785}, "sites": [["Pb", "4a", 0, 0, 0], ["La", "8d", 0.3642, 0.25, 0.125], ["S", "16e", 0.0739, 0.1748, 0.3085]], "relaxed_in": "r²SCAN", "starting_structure": "a calculated one from the Materials Project"}, "values": {"mean_charges_e": {"Pb": 1.09, "La": 1.92, "S": -1.23}, "mean_basin_volumes_Å3": {"Pb": 22.8, "La": 20.7, "S": 26.8}}, "ground_state": {"method": "r²SCAN", "program": "our DFT code", "energy_above_hull_meV_per_atom": 14, "magnetic_order": "none"}, "notes_on_the_results": {"notes": ["The remaining notes are on the crystal's structure and ground state.", "Learned potentials relaxed some other structures of this formula and put them higher, and DFT didn't calculate them, so one may still be lower."]}, "run_times": {"this_property": ["Our DFT code, r²SCAN single point with Bader charges (14 atoms, 5×5×5 k-mesh): 21 s on 4 vCPUs (Intel Xeon)."]}}